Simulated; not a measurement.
{"series": "surface segregation, as the strain changes (dopant: In; its sublattice: cation sites; crystal: GaN; face: (0001)-2×2 with metal adatoms; cover: none)", "what_changes": "the strain", "about": "These values are gathered from the members' own records, and the series may have further members that aren't given here. A pair of members is compared in the methods that have both. The methods disagree on it if two put it in opposite orders, each by more than any stated margin, and it's otherwise too close to tell if one is within that margin. Signs are counted likewise. A percentage is null where the mean size is within the margin. Agreement between methods doesn't show that they're right.", "quantities": [{"quantity": "the segregation energy from a deep layer to the lowest site in the outermost layer of the atoms that it replaces, with any cover left in place, in eV", "methods_and_checks": ["Plane-wave PAW DFT on slabs in the DFT code, with no zero-point terms. The structures were relaxed with r²SCAN+rVV10, and any other method is a single point on those. This sort of step missed our check against measurements. Against 6 measured segregation enthalpies on Si(001) and Ge(001), r²SCAN+rVV10 was off by 0.29 eV on average (53% of their mean size), and too low in 4. On the same structures the error was 0.30 eV (53%) in HSE06-D3(BJ), 0.26 eV (47%) in rev-vdW-DF2, 0.28 eV (51%) in RPBE. Of 9 differences over 0.3 eV between those cases, r²SCAN+rVV10 had the right sign in 8, and was off by 0.39 eV (72%) on average. The references are all one laboratory's, from growth that may not have reached equilibrium, and no compound was checked. RPBE has no dispersion term, so can put a state that dispersion binds, as it does a large adsorbed molecule, far too high. The methods' agreement is therefore also counted without it. "], "members": [{"member": "strained by −3.0% in its plane", "r²SCAN+rVV10": -1.72, "HSE06-D3(BJ)": -1.72, "rev-vdW-DF2": -1.75, "RPBE": -1.83}, {"member": "none", "r²SCAN+rVV10": -1.3, "HSE06-D3(BJ)": -1.31, "rev-vdW-DF2": -1.37, "RPBE": -1.45}, {"member": "strained by +3.0% in its plane", "r²SCAN+rVV10": -0.92, "HSE06-D3(BJ)": -0.93, "rev-vdW-DF2": -1.01, "RPBE": -1.09}], "agreement": {"margin": 0.03, "all methods but RPBE": {"on_each_member's_sign": {"agree": 3, "disagree": 0}, "on_each_pair's_order": {"agree": 3, "disagree": 0}}, "all methods": {"on_each_member's_sign": {"agree": 3, "disagree": 0}, "on_each_pair's_order": {"agree": 3, "disagree": 0}}, "HSE06-D3(BJ) against r²SCAN+rVV10": {"on_each_member's_sign": {"agree": 3, "disagree": 0}, "on_each_pair's_order": {"agree": 3, "disagree": 0}, "mean_difference": -0.00667, "mean_absolute_difference_as_percent_of_the_mean_size": 0.5, "mean_absolute_difference_in_changes_between_members_as_percent_of_their_mean_size": 1.3}, "rev-vdW-DF2 against r²SCAN+rVV10": {"on_each_member's_sign": {"agree": 3, "disagree": 0}, "on_each_pair's_order": {"agree": 3, "disagree": 0}, "mean_difference": -0.0633, "mean_absolute_difference_as_percent_of_the_mean_size": 4.8, "mean_absolute_difference_in_changes_between_members_as_percent_of_their_mean_size": 7.5}, "RPBE against r²SCAN+rVV10": {"on_each_member's_sign": {"agree": 3, "disagree": 0}, "on_each_pair's_order": {"agree": 3, "disagree": 0}, "mean_difference": -0.143, "mean_absolute_difference_as_percent_of_the_mean_size": 10.9, "mean_absolute_difference_in_changes_between_members_as_percent_of_their_mean_size": 7.5}}}, {"quantity": "the segregation energy from a deep layer to the lowest site in the second outermost layer of the atoms that it replaces, with any cover left in place, in eV", "methods_and_checks": ["Plane-wave PAW DFT on slabs in the DFT code, with no zero-point terms. The structures were relaxed with r²SCAN+rVV10, and any other method is a single point on those. This sort of step missed our check against measurements. Against 6 measured segregation enthalpies on Si(001) and Ge(001), r²SCAN+rVV10 was off by 0.29 eV on average (53% of their mean size), and too low in 4. On the same structures the error was 0.30 eV (53%) in HSE06-D3(BJ), 0.26 eV (47%) in rev-vdW-DF2, 0.28 eV (51%) in RPBE. Of 9 differences over 0.3 eV between those cases, r²SCAN+rVV10 had the right sign in 8, and was off by 0.39 eV (72%) on average. The references are all one laboratory's, from growth that may not have reached equilibrium, and no compound was checked. RPBE has no dispersion term, so can put a state that dispersion binds, as it does a large adsorbed molecule, far too high. The methods' agreement is therefore also counted without it. "], "members": [{"member": "strained by −3.0% in its plane", "r²SCAN+rVV10": -0.93, "HSE06-D3(BJ)": -0.88, "rev-vdW-DF2": -0.94, "RPBE": -0.94, "ωB97M-V": -0.85}, {"member": "none", "r²SCAN+rVV10": -0.81, "HSE06-D3(BJ)": -0.77, "rev-vdW-DF2": -0.81, "RPBE": -0.82}, {"member": "strained by +3.0% in its plane", "r²SCAN+rVV10": -0.7, "HSE06-D3(BJ)": -0.68, "rev-vdW-DF2": -0.7, "RPBE": -0.71}], "agreement": {"margin": 0.03, "all methods but RPBE": {"on_each_member's_sign": {"agree": 3, "disagree": 0}, "on_each_pair's_order": {"agree": 3, "disagree": 0}}, "all methods": {"on_each_member's_sign": {"agree": 3, "disagree": 0}, "on_each_pair's_order": {"agree": 3, "disagree": 0}}, "HSE06-D3(BJ) against r²SCAN+rVV10": {"on_each_member's_sign": {"agree": 3, "disagree": 0}, "on_each_pair's_order": {"agree": 3, "disagree": 0}, "mean_difference": 0.0367, "mean_absolute_difference_as_percent_of_the_mean_size": 4.5, "mean_absolute_difference_in_changes_between_members_as_percent_of_their_mean_size": 13.0}, "rev-vdW-DF2 against r²SCAN+rVV10": {"on_each_member's_sign": {"agree": 3, "disagree": 0}, "on_each_pair's_order": {"agree": 3, "disagree": 0}, "mean_difference": -0.00333, "mean_absolute_difference_as_percent_of_the_mean_size": 0.4, "mean_absolute_difference_in_changes_between_members_as_percent_of_their_mean_size": 4.3}, "RPBE against r²SCAN+rVV10": {"on_each_member's_sign": {"agree": 3, "disagree": 0}, "on_each_pair's_order": {"agree": 3, "disagree": 0}, "mean_difference": -0.01, "mean_absolute_difference_as_percent_of_the_mean_size": 1.2, "mean_absolute_difference_in_changes_between_members_as_percent_of_their_mean_size": 0.0}}}]}